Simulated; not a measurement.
{"formula": "La2Ir3AgGa4", "space_group": "P-4m2", "property": "plasma frequency and Fermi velocity", "method": {"name": "r²SCAN", "program": "The DFT code and BoltzTraP2 26.3.1", "known_error": "In our tests on 28 metals, its plasma frequencies missed the measured ones by 13% in the median and were mostly too high, most of all in the magnets Fe and FeSn, at 1.7 and 2.6 times the measured."}, "notes": ["BoltzTraP2 interpolated the bands from 276 irreducible k-points. The sums over the Fermi surface are at 300 K, without spin–orbit coupling. The plasma frequency is Drude's, unscreened. All electrons are taken to have one mean free path λ, which isn't calculated. Correlations that make electrons heavier are left out."], "structure": {"cell": {"a": 4.322, "c": 10.384}, "sites": [["La", "2g", 0, 0.5, 0.2554], ["Ir", "1a", 0, 0, 0], ["Ir", "2g", 0, 0.5, 0.6292], ["Ag", "1b", 0.5, 0.5, 0], ["Ga", "1c", 0.5, 0.5, 0.5], ["Ga", "1d", 0, 0, 0.5], ["Ga", "2g", 0, 0.5, 0.8694]], "relaxed_in": "r²SCAN", "starting_structure": "a calculated one from the Alexandria database"}, "values": {"plasma_frequency_eV": 3.79, "rms_fermi_velocity_1e5_m_per_s": 3.59, "resistivity_times_mean_free_path_1e-16_ohm_m2": 13.3, "lowest_plasma_frequency_eV": 2.17, "highest_plasma_frequency_eV": 4.39, "resistivity_times_mean_free_path_along_best_axis_1e-16_ohm_m2": 10.0, "resistivity_times_mean_free_path_along_worst_axis_1e-16_ohm_m2": 38.2}, "ground_state": {"method": "r²SCAN", "program": "dft", "energy_above_hull_meV_per_atom": 66, "magnetic_order": "none"}, "notes_on_the_results": {"notes": ["The plasma frequency is 4.39 eV in the ab plane and 2.17 along c, with a root mean square of 3.79. On their own k-mesh, these sums have 0.83 states per eV and atom at the Fermi level.", "The resistivity times λ is 10.0 × 10⁻¹⁶ Ω m² in the ab plane and 38.2 along c, with a harmonic mean of 13.3."]}, "run_times": {"this_property": ["r²SCAN single point with band energies (10 atoms, 256 k-points, bands at 50 k-points): 19 s on 4 vCPUs (AMD EPYC).", "r²SCAN single point with band energies, 4 runs (10 atoms, 256 k-points): from 13 s (bands at 115 k-points) to 49 s (bands at 320 k-points) on 16 vCPUs (AMD EPYC), summing to 1.9 min.", "BoltzTraP2, band interpolation and Boltzmann transport, 3 runs (10 atoms, 9 bands): from 4 s (50 irreducible k-points) to 5 s (276 irreducible k-points) on 4 vCPUs (Intel Xeon), summing to 14 s.", "Together these used 33 vCPU-minutes."]}}